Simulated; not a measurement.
{"formula": "GaIrS3", "space_group": "P2_1/m", "property": "spin–orbit splittings at the band edges", "method": {"name": "r²SCAN with spin–orbit coupling", "program": "dft", "known_error": "In our tests on 11 semiconductors with no atom heavier than tellurium, r²SCAN's split-off energies were typically 5% under the measured ones (in Carrier and Wei, arXiv:cond-mat/0403409), while its gaps are usually too narrow, and its spin splittings have had only one test against measurement (Sakano et al., arXiv:1205.3005)."}, "notes": ["The bands, and so the gap, were made self-consistent with spin–orbit coupling, with no atom moved.", "The crystal has an inversion, which with time reversal keeps every level twofold, so no band's spins are split.", "Coordinates of k are in the reciprocal axes of the conventional cell.", "The remaining notes are on the crystal's structure and ground state.", "The gap in r²SCAN+rVV10 is typically 20 to 30% too narrow, by our tests."], "structure": {"cell": {"a": 6.079, "b": 3.608, "c": 9.215, "beta": 97.86}, "sites": [["Ga", "2e", 0.0214, 0.25, 0.2552], ["Ir", "2e", 0.4586, 0.25, 0.8302], ["S", "2e", 0.146, 0.25, 0.6498], ["S", "2e", 0.3902, 0.25, 0.2928], ["S", "2e", 0.7091, 0.25, 0.0559]], "relaxed_in": "r²SCAN+rVV10", "starting_structure": "a calculated one from the Alexandria database"}, "values": {"r²SCAN_gap_without_the_coupling_eV": 1.18, "r²SCAN_gap_with_the_coupling_eV": 1.17, "valence_top_at": "zone-boundary point k = (0.5, 0, −0.5)", "conduction_bottom_at": "Γ", "valence_spin_splitting_meV": 0, "valence_spin_splitting_coefficient_α_eV_Å": 0, "conduction_spin_splitting_meV": 0, "conduction_spin_splitting_coefficient_α_eV_Å": 0}, "ground_state": {"method": "r²SCAN+rVV10", "program": "dft", "energy_above_hull_meV_per_atom": 90, "magnetic_order": "none"}, "notes_on_the_results": {"notes": ["Without the coupling, the valence edge at the zone-boundary point k = (0.5, 0, −0.5) has three levels within 770 meV. With it, the second pair of levels there lies 496 meV lower than the first, and the third 991 meV lower. The closest fit to one threefold level has a split-off energy of 554 meV. That doesn't count as a value, since levels so far apart may be unrelated, and fit by chance.", "Without the coupling, the conduction edge isn't a threefold level that lies clear of the other bands, so it gets no split-off energy."]}, "run_times": {"this_property": ["r²SCAN single point, 2 runs (10 atoms): 7 s (48 k-points) and 16 s (192 k-points) on 4 vCPUs (AMD EPYC).", "r²SCAN single point with band energies (10 atoms, 48 k-points, bands at 114 k-points): 5 s on 16 vCPUs (AMD EPYC).", "r²SCAN single point with band energies (10 atoms, 48 k-points, bands at 32 k-points): 10 s on 4 vCPUs (AMD EPYC).", "r²SCAN+SOC single point with band energies (10 atoms, 48 k-points, with a search for the band edges over many further k-points): 11 s on 16 vCPUs (AMD EPYC).", "Together these used 6.5 vCPU-minutes."]}}